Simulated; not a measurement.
{"material": "Fm-3m LaSb(100) on Fm-3m CoSi₂(111)", "family": "joints between two conductors", "design": {"substrate": "CoSi2", "film": "LaSb", "fit": 1}, "method": "One abrupt interface between two stoichiometric slabs in vacuum, at 0 K, with the film strained to the substrate. Indices are on the axes of each space group's standard setting. Each crystal was relaxed beforehand in r²SCAN+rVV10 in VASP. The learned potential PET-MAD ranked its faces and endings, and with D3 chose the arrangement, and but for magnetic metals and some other magnets set the film's thinning and inner displacements and each slab's far face, which DFT holds as they are. r²SCAN+rVV10 in our DFT code (PAW, 480 eV, dipole correction) relaxed up to 6 Å on each side of the interface, and the same atoms of each slab alone, for up to three pairs of endings. The values are those of the pair with the highest work of separation less the cost of its two cuts, which is the potential's less what the bare slabs gain in DFT.", "check_against_measurements": {"summary": "The works were compared with published values for 30 pairs. The 6 pairs of solid elements, whose values rest on estimated surface energies, were 0.27 J/m² off (root mean square), but the 24 of a metal on a carbide, nitride or boride, mostly measured as liquid drops and then raised by 28% (the median by which the solid metals' calculated surface energies exceed their liquids' measured surface tensions), were 1.3 J/m² too high on average, and their differences hardly beat predicting none (1.15 against 1.26 J/m²). The work functions of 41 faces, nearly all of elements, were 0.31 eV off, and 0.11 eV too low on average. Works between other compounds, and the distance, are unchecked. About a fifth of the library was added after this comparison: most of its magnets, ordered alloys and semimetals, every crystal of over 24 atoms, and those with Pr, Nd or a noble gas.", "properties": {"work of separation": {"bar": "missed, with an error in a change of 1.18 J/m², against a bar of 0.45 and 1.44 for predicting no change", "least_change_taken_as_resolved": "1.45 J/m²"}, "contact potential": {"bar": "missed, with an error in a change of 0.41 eV, against a bar of 0.30 and 0.82 for predicting no change", "least_change_taken_as_resolved": "0.45 eV"}}}, "warnings": ["Nothing tests how far the two crystals would react in time, or whether this interface could be grown. Other faces, endings or oxygen contents can give very different values."], "caution": "Some of these results are doubtful; see the notes after them.", "substrate": {"formula": "CoSi2", "space_group": "Fm-3m", "lattice_lengths_A": [5.308, 5.308, 5.308], "face": "(111)", "cells_in_the_ending": 1, "outer_planes_before_relaxing": "Si, Co at 0.8 Å, Si at 1.5 Å", "on_the_relaxed_bare_face": "each element's outermost atom lies at a depth of 0.0 Å for Si and 0.7 Å for Co", "bare_work_function_eV": 5.22}, "film": {"formula": "LaSb", "space_group": "Fm-3m", "lattice_lengths_A": [6.539, 6.539, 6.539], "face": "(100)", "cells_in_the_ending": 1, "outer_planes_before_relaxing": "LaSb, LaSb at 3.3 Å", "on_the_relaxed_bare_face": "each element's outermost atom lies at a depth of 0.0 Å for Sb and 0.1 Å for La", "note": "The lattice lengths are the unstrained crystal's, and the bare levels the strained film's.", "bare_work_function_eV": 3.78}, "fit": "3 cells of LaSb(100) on 5 of CoSi₂(111), with [001] along [1-21], in 61.0 Å² and 84 atoms; the film is strained by −0.6% and −4.3% in the plane and +0.7% along its normal", "values": {"work_of_separation_J_per_m2": 1.52, "shortest_distance_across_A": 2.74, "contact_potential_eV": -1.45}, "standard_errors": {}, "definitions": {"work_of_separation_J_per_m2": "The energy to part the interface into two relaxed slabs, with the film still strained.", "shortest_distance_across_A": "The shortest distance between an atom of the substrate and one of the film.", "contact_potential_eV": "The film's work function less the substrate's, on the bare faces that join."}, "search": ["the learned potential PET-MAD, with D3's dispersion, relaxed 32 placings, and has a work of separation of 1.55 J/m² for this one", "CoSi₂ ends, before relaxing and in one cell of its face, in Si, Co at 0.8 Å, Si at 1.5 Å", "LaSb ends, before relaxing and in one cell of its face, in LaSb, LaSb at 3.3 Å"], "other_endings": [], "bonding": "shortest distance across 2.74 Å (Sb–Co, the film's atom first); contacts within 1.17 times their covalent radii and 0.7 Å of both atoms' shortest: Sb–Co 3.3 per nm² at 2.74–2.75 Å, Sb–Si 4.9 per nm² at 2.77–2.79 Å, La–Si 11.5 per nm² at 3.00–3.32 Å, La–Co 4.9 per nm² at 3.07–3.35 Å", "structure": {"cell_A": [[0.0, 6.501, 0.0], [-9.383, -3.25, 0.0], [0.0, 0.0, 35.84]], "symbols": "Si Co Si Si Co Si Si Co Si Si Co Si Si Co Si Si Co Si Si Co Si Si Co Si Si Co Si Si Co Si Si Co Si Si Co Si Si Co Si Si Co Si Si Co Si Si Co Si Si Co Si Si Co Si Si Co Si Si Co Si La Sb La Sb La Sb La Sb La Sb La Sb La Sb La Sb La Sb La Sb La Sb La Sb", "substrate_atoms": 60, "positions_from_the_learned_potential_A": [[-7.51, 2.17, 6.62], [-7.51, -0.0, 7.24], [-5.63, 1.08, 8.01], [-7.51, 0.0, 9.54], [-5.64, 1.08, 10.31], [-7.51, 2.17, 11.08], [-5.63, 1.1, 12.6], [-7.53, 2.18, 13.38], [-7.51, -0.0, 14.07], [-7.52, 2.17, 15.63], [-7.54, -0.04, 16.32], [-5.64, 0.98, 17.05], [-3.76, 2.17, 6.62], [-3.76, -0.0, 7.24], [-1.88, 1.08, 8.01], [-3.76, 0.0, 9.54], [-1.88, 1.08, 10.31], [-3.76, 2.17, 11.08], [-1.88, 1.07, 12.6], [-3.73, 2.18, 13.38], [-3.76, -0.0, 14.06], [-3.74, 2.17, 15.63], [-3.73, -0.04, 16.31], [-1.96, 1.12, 16.98], [-5.64, -1.08, 6.62], [-5.63, 3.25, 7.24], [-3.76, 4.33, 8.01], [-5.63, 3.25, 9.54], [-3.76, 4.33, 10.31], [-5.63, -1.08, 11.08], [-3.74, 4.34, 12.6], [-5.63, -1.08, 13.34], [-5.63, 3.24, 14.1], [-5.63, -1.12, 15.59], [-5.63, 3.15, 16.42], [-3.86, 4.32, 17.03], [-0.01, 2.17, 6.62], [-0.0, 6.5, 7.24], [-7.51, -2.17, 8.01], [-0.0, 0.0, 9.54], [-7.51, -2.17, 10.31], [-0.0, 2.17, 11.08], [-7.52, -2.16, 12.6], [-0.03, 2.15, 13.4], [-0.01, 0.0, 14.18], [-0.03, 2.15, 15.65], [-0.03, 0.06, 16.6], [-7.4, -2.19, 17.03], [-1.88, 5.42, 6.62], [-1.88, 3.25, 7.24], [-0.0, 4.33, 8.01], [-1.88, 3.25, 9.54], [-0.01, 4.33, 10.31], [-1.88, 5.42, 11.08], [-9.38, 1.07, 12.6], [-1.85, 5.4, 13.4], [-1.87, 3.26, 14.18], [-1.85, 5.4, 15.65], [-1.85, 3.31, 16.6], [-9.3, 1.12, 16.98], [-8.73, 2.86, 29.04], [-8.73, -0.39, 29.22], [-8.73, -0.4, 25.89], [-8.73, 2.85, 25.87], [-8.74, 2.84, 22.6], [-8.74, -0.41, 22.6], [-8.72, -0.59, 19.33], [-8.73, 2.69, 19.17], [-5.6, -0.39, 29.04], [-5.6, 2.86, 29.22], [-5.6, 2.85, 25.89], [-5.6, -0.4, 25.87], [-5.6, -0.33, 22.67], [-5.6, 2.93, 22.69], [-5.61, 3.06, 19.48], [-5.6, -0.14, 19.52], [-2.47, 2.86, 29.04], [-2.48, -0.39, 29.22], [-2.48, -0.4, 25.89], [-2.48, 2.85, 25.87], [-2.47, 2.83, 22.6], [-2.47, -0.42, 22.6], [-2.47, -0.63, 19.31], [-2.47, 2.66, 19.18]], "relaxed_positions_A": [[-7.51, 2.17, 6.62], [-7.51, -0.0, 7.24], [-5.63, 1.08, 8.01], [-7.51, 0.0, 9.54], [-5.64, 1.08, 10.31], [-7.51, 2.17, 11.08], [-5.63, 1.1, 12.61], [-7.53, 2.17, 13.38], [-7.5, -0.01, 14.07], [-7.5, 2.16, 15.65], [-7.52, -0.04, 16.32], [-5.62, 0.96, 17.05], [-3.76, 2.17, 6.62], [-3.76, -0.0, 7.24], [-1.88, 1.08, 8.01], [-3.76, 0.0, 9.54], [-1.88, 1.08, 10.31], [-3.76, 2.17, 11.08], [-1.87, 1.06, 12.6], [-3.73, 2.18, 13.38], [-3.75, -0.01, 14.07], [-3.74, 2.16, 15.65], [-3.72, -0.04, 16.32], [-1.95, 1.11, 16.99], [-5.64, -1.08, 6.62], [-5.63, 3.25, 7.24], [-3.76, 4.33, 8.01], [-5.63, 3.25, 9.54], [-3.76, 4.33, 10.31], [-5.63, -1.08, 11.08], [-3.73, 4.33, 12.61], [-5.63, -1.1, 13.34], [-5.63, 3.23, 14.11], [-5.62, -1.12, 15.6], [-5.62, 3.16, 16.45], [-3.85, 4.33, 17.03], [-0.01, 2.17, 6.62], [-0.0, 6.5, 7.24], [-7.51, -2.17, 8.01], [-0.0, 0.0, 9.54], [-7.51, -2.17, 10.31], [-0.0, 2.17, 11.08], [-7.53, -2.17, 12.6], [-0.03, 2.15, 13.4], [0.01, 0.0, 14.19], [-0.02, 2.14, 15.67], [-0.02, 0.05, 16.63], [-7.4, -2.17, 17.04], [-1.88, 5.42, 6.62], [-1.88, 3.25, 7.24], [-0.0, 4.33, 8.01], [-1.88, 3.25, 9.54], [-0.01, 4.33, 10.31], [-1.88, 5.42, 11.08], [-9.39, 1.06, 12.6], [-1.85, 5.4, 13.41], [-1.87, 3.25, 14.19], [-1.84, 5.39, 15.67], [-1.84, 3.3, 16.64], [-9.29, 1.11, 16.99], [-8.74, 2.88, 29.12], [-8.74, -0.37, 29.3], [-8.74, -0.38, 25.97], [-8.74, 2.88, 25.95], [-8.75, 2.84, 22.67], [-8.74, -0.41, 22.68], [-8.73, -0.62, 19.38], [-8.76, 2.66, 19.23], [-5.61, -0.37, 29.12], [-5.61, 2.88, 29.3], [-5.61, 2.87, 25.97], [-5.61, -0.37, 25.95], [-5.61, -0.33, 22.73], [-5.61, 2.93, 22.73], [-5.62, 3.02, 19.51], [-5.61, -0.22, 19.58], [-2.48, 2.88, 29.12], [-2.48, -0.37, 29.3], [-2.48, -0.38, 25.97], [-2.48, 2.88, 25.95], [-2.47, 2.84, 22.67], [-2.47, -0.4, 22.68], [-2.5, -0.63, 19.38], [-2.47, 2.66, 19.23]], "largest_force_eV_per_A": 0.013}, "notes_on_the_results": {"warnings": ["LaSb has few states at its Fermi level, which its faces, strain or doping can therefore move, and it's calculated without spin–orbit coupling."]}, "run_times": ["structure search with the learned potential PET-MAD and D3 (84 atoms): 189 s on 16 vCPUs (Intel Xeon).", "r²SCAN+rVV10 relaxation of a slab in our DFT code, 3 runs (24 to 84 atoms): 46 to 279 s each on 16 vCPUs (Intel Xeon).", "r²SCAN+rVV10 single point of a slab in our DFT code, 3 runs (24 to 84 atoms): 93 to 471 s each on 16 vCPUs (Intel Xeon)."]}